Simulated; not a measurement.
{"formula": "Mg2ZnMoN4", "space_group": "I-42m", "property": "lattice thermal conductivity", "of": {"temperature_K": 300}, "method": {"name": "the phonons' Boltzmann equation with three-phonon, four-phonon and isotope scattering, and wave-like tunnelling between branches, on forces from r²SCAN", "program": "The DFT code, phono3py 4.13 and FourPhonon 1.3, with our own scripts for the force constants", "known_error": "In our test of r²SCAN near 300 K on 44 crystals that are bonded in three dimensions, it lay typically 13% above single crystals' measured values and 50% above polycrystals', and one in ten was off by a factor of 2."}, "notes": ["Mg and Zn are ordered here on sites with like surroundings, over which a real sample may mix them at random. The conductivity is the ordered model's. Scattering by disorder is left out, so the disordered alloy's may be several times lower, above all where it mixes unlike masses.", "The conductivity is a mean over directions, for the perfect lattice as it is at 0 K, whether or not that survives to this temperature.", "The force constants were fitted to the forces in 140 randomly displaced supercells, with Born charges found by perturbation theory with r²SCAN.", "The strongest bonds set the cubic forces' share, which says little of a loosely held atom.", "The carriers' medians are weighted by the heat that each mode carries, and that of the free path needn't be the product of the other two. These medians follow whichever modes still carry the heat, so more scattering can raise them.", "Branches are counted from the lowest at each wavevector.", "The phonons' mesh has 1,210 wavevectors, and a listed mode's share of the heat is that of all its equivalent wavevectors together. The modes nearest Γ also stand for the longer waves that the mesh misses, so their shares, and those of the lowest frequencies, depend on the mesh.", "Tunnelling between branches is in the conductivity, and is left out of the shares of the heat and of the medians.", "The grains' walls are taken to scatter every phonon. The values by axis within one grain include tunnelling.", "Wavevectors q are in the reciprocal axes of the conventional cell.", "The remaining notes are on the crystal's structure and ground state.", "The gap in r²SCAN is typically 20 to 30% too narrow, by our tests."], "values": {"conductivity_W_per_m_K": 27, "conductivity_by_axis_W_per_m_K": {"a": 30, "b": 30, "c": 22}, "isotopically_pure_conductivity_W_per_m_K": 28, "conductivity_in_100_nm_grains_W_per_m_K": 12, "conductivity_by_axis_within_one_100_nm_grain_W_per_m_K": {"a": 13, "b": 13, "c": 8.9}, "frequency_below_which_heat_is_carried_in_100_nm_grains_cm-1": {"50%": 100, "90%": 248}, "percent_of_heat_by_the_lowest_three_branches_in_100_nm_grains": 73, "lattice_thermal_diffusivity_mm2_per_s": 11, "isochoric_heat_capacity_MJ_per_m3_K": 2.38, "heat_carriers": {"median_free_path_nm": 150, "median_speed_km_per_s": 3.8, "median_lifetime_ps": 36, "percent_of_heat_capacity_that_carries_half_the_heat": 1.1}, "frequency_below_which_heat_is_carried_cm-1": {"50%": 76, "90%": 185}, "percent_of_heat_by_frequency_cm-1": {"0 to 50": 28, "50 to 75": 20, "75 to 100": 26, "100 to 125": 12, "125 to 150": 2, "150 to 175": 2, "175 to 200": 2, "200 to 225": 2, "225 to 250": 3, "over 250": 4}, "percent_of_heat_by_branch": {"1": 34, "2": 34, "3": 20, "4": 1, "5": 1, "6": 2, "7 to 24": 9}, "modes_that_carry_the_most_heat": [{"branch": 2, "at": "q = (1/11, 0, 0)", "equivalent_wavevectors": 4, "frequency_cm-1": 27, "speed_km_per_s": 4.2, "lifetime_ps": 340, "percent_of_heat": 5.4}, {"branch": 3, "at": "q = (1/11, 0, 1/5)", "equivalent_wavevectors": 8, "frequency_cm-1": 67, "speed_km_per_s": 6.7, "lifetime_ps": 49, "percent_of_heat": 3.6}, {"branch": 3, "at": "q = (1/11, 0, 0)", "equivalent_wavevectors": 4, "frequency_cm-1": 43, "speed_km_per_s": 6.5, "lifetime_ps": 94, "percent_of_heat": 3.5}, {"branch": 1, "at": "q = (1/11, 0, 0)", "equivalent_wavevectors": 4, "frequency_cm-1": 27, "speed_km_per_s": 4.1, "lifetime_ps": 190, "percent_of_heat": 2.9}, {"branch": 3, "at": "q = (0, 0, 1/5)", "equivalent_wavevectors": 2, "frequency_cm-1": 48, "speed_km_per_s": 6.5, "lifetime_ps": 110, "percent_of_heat": 2.5}, {"branch": 2, "at": "q = (1/11, 0, 1/5)", "equivalent_wavevectors": 8, "frequency_cm-1": 43, "speed_km_per_s": 4.4, "lifetime_ps": 70, "percent_of_heat": 2.2}, {"branch": 2, "at": "q = (2/11, 1/11, 1/5)", "equivalent_wavevectors": 16, "frequency_cm-1": 60, "speed_km_per_s": 3.8, "lifetime_ps": 62, "percent_of_heat": 2.1}, {"branch": 3, "at": "q = (1/11, 1/11, 0)", "equivalent_wavevectors": 4, "frequency_cm-1": 65, "speed_km_per_s": 6.9, "lifetime_ps": 51, "percent_of_heat": 1.9}], "heat_capacity_weighted_anharmonic_linewidth_percent_of_frequency": 1.2, "cubic_forces_at_classical_thermal_displacements_percent_of_harmonic": 15, "four_phonon_percent_of_heat_carrying_phonons_scattering": 4, "tunnelling_percent_of_conductivity": 1}, "structure": {"cell": {"a": 4.641, "c": 9.326}, "sites": [["Mg", "4d", 0, 0.5, 0.25], ["Zn", "2a", 0, 0, 0], ["Mo", "2b", 0, 0, 0.5], ["N", "8i", 0.2316, 0.2316, 0.3846]], "relaxed_in": "r²SCAN", "starting_structure": "a calculated one from the Alexandria database"}, "ground_state": {"method": "r²SCAN", "program": "dft", "energy_above_hull_meV_per_atom": 34, "magnetic_order": "none"}, "notes_on_the_results": {"notes": ["The conductivity would be 4% higher without four-phonon scattering, and unchanged in the relaxation-time approximation.", "Our own correction for the longest sound waves, which phono3py's mesh samples poorly, gives 13% of the conductivity.", "By the fitted force constants, the lowest optical mode at Γ is 165 cm⁻¹, moving the atoms mostly along c, with 72% of its kinetic energy on Zn and 22% on Mo; and the lowest mode of the waves that double the cell, at the zone-boundary point q = (0, 0, 1), is 108 cm⁻¹, moving the atoms mostly perpendicular to c, with 56% of its kinetic energy on Zn, 29% on Mo and 12% on N. A mode can be low because its atoms are heavy, so these shares needn't show which atom is held most loosely.", "A separate calculation of its harmonic spectrum, by frozen waves, found no imaginary mode at its own wavevectors."]}, "run_times": {"this_property": ["Drawing of randomly displaced supercells: 1 s on 4 vCPUs (Intel Xeon).", "r²SCAN single point, 134 runs: from 8 s (24 atoms, 16 k-points) to 23 s (40 atoms, 12 k-points) on 4 vCPUs (AMD EPYC), summing to 34 min.", "r²SCAN single point, 10 runs: from 8 s (24 atoms, 48 k-points) to 16 s (40 atoms, 36 k-points) on 16 vCPUs (AMD EPYC), summing to 99 s.", "r²SCAN DFPT permittivity and Born charges with their ground state (8 atoms, 128 k-points, further k-points of its own for the field's response): 15 s on 4 vCPUs (AMD EPYC).", "phono3py and FourPhonon, phonon Boltzmann transport with three-phonon scattering and randomly sampled four-phonon processes, after a fit of force constants to given forces (8 atoms, 1,210 three-phonon q-points): 3.2 min on 16 vCPUs (AMD EPYC).", "Together these used 3.6 vCPU-hours."]}}